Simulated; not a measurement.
{"material": "amorphous In₃₈Sn₃₄W₁₈Si₁₀ oxide", "nominal_atomic_percent": {"In": 12.71, "O": 66.56, "Si": 3.34, "Sn": 11.37, "W": 6.02}, "how_its_cells_were_made": "The learned potential PET-MAD-S 1.6 cooled 6 melts of about 98 atoms (starting temperature 3200 to 3700 K) at 71 to 82 K/ps, with its pressure corrected to DFT's, to 45% of their starting temperature, and then to 300 K in a few ps. VASP, in r²SCAN+rVV10 without spin, then relaxed each glass's atoms and volume at 0 K. Springs kept the hot anions from pairing. So fast a quench leaves more disorder than a real glass has, and the composition may really crystallise or unmix.", "cell": "Number 4 of 6. One cell's values scatter about the glass's.", "atoms_in_the_cell": {"In": 14, "O": 69, "Si": 3, "Sn": 12, "W": 6}, "structure": {"method": "A learned potential's quench, last relaxed in r²SCAN+rVV10 by our DFT code.", "cubic_cell_side_angstrom": 11.279, "positions_angstrom": {"In": [[9.58, 4.34, 7.18], [2.51, 3.1, 0.9], [7.84, 1.95, 9.63], [5.73, 7.79, 3.99], [4.95, 8.16, 9.75], [1.6, 2.53, 8.64], [8.84, 2.12, 3.46], [10.48, 10.92, 9.12], [10.09, 7.51, 8.47], [8.76, 9.96, 4.89], [7.39, 7.09, 6.77], [3.78, 6.01, 6.91], [1.08, 9.43, 0.32], [1.9, 9.08, 8.2]], "O": [[1.81, 4.69, 9.19], [6.35, 10.83, 1.7], [2.89, 4.12, 2.71], [8.27, 11.14, 9.38], [10.71, 5.72, 10.27], [8.91, 7.68, 10.32], [0.34, 3.42, 0.46], [6.8, 6.01, 3.69], [8.32, 9.16, 1.29], [6.36, 2.81, 6.17], [1.39, 8.3, 4.77], [8.1, 6.11, 1.0], [0.34, 0.86, 7.78], [9.0, 3.6, 10.56], [8.26, 5.28, 5.89], [5.73, 5.92, 6.35], [6.1, 8.47, 8.04], [2.08, 7.2, 7.21], [8.78, 10.99, 6.74], [5.34, 4.65, 1.71], [0.29, 3.41, 7.17], [3.29, 1.23, 8.36], [10.54, 7.67, 1.19], [5.86, 8.33, 1.92], [4.46, 1.9, 1.72], [7.16, 3.37, 3.58], [8.69, 2.48, 7.85], [3.64, 1.94, 5.69], [2.34, 4.99, 5.68], [4.01, 6.67, 2.96], [5.94, 2.75, 9.01], [8.99, 3.6, 1.84], [9.95, 8.57, 4.12], [1.73, 8.19, 1.92], [8.61, 5.79, 8.48], [1.87, 5.41, 0.63], [4.5, 6.13, 8.93], [11.15, 9.2, 8.01], [0.23, 10.37, 2.15], [4.16, 3.92, 7.8], [1.74, 1.5, 2.09], [8.64, 8.56, 7.45], [4.07, 9.42, 3.44], [7.11, 2.04, 0.46], [6.26, 0.45, 7.32], [9.44, 2.62, 5.44], [5.06, 0.61, 10.55], [10.36, 9.71, 10.92], [7.09, 8.68, 5.24], [4.01, 3.88, 10.78], [1.41, 7.66, 10.02], [2.15, 1.82, 10.58], [10.74, 0.36, 4.58], [3.69, 9.68, 9.05], [2.06, 10.84, 4.04], [1.27, 10.59, 9.82], [7.81, 0.57, 4.4], [10.09, 1.32, 10.63], [4.06, 7.9, 5.48], [3.95, 7.31, 0.01], [0.23, 6.08, 3.91], [6.35, 9.33, 10.77], [2.84, 10.14, 6.44], [6.56, 5.01, 10.25], [10.34, 1.53, 2.13], [10.74, 6.15, 7.01], [3.12, 10.16, 0.59], [1.1, 2.28, 4.49], [4.63, 4.43, 4.34]], "Si": [[9.47, 8.54, 0.32], [6.74, 9.33, 1.02], [4.27, 5.07, 2.83]], "Sn": [[2.81, 3.34, 4.65], [7.34, 10.03, 8.0], [7.83, 1.44, 6.29], [4.81, 1.99, 7.3], [0.05, 7.84, 3.01], [3.12, 0.05, 10.08], [8.55, 5.61, 10.45], [11.19, 1.74, 6.05], [6.56, 4.54, 5.14], [0.9, 6.4, 5.73], [7.28, 4.81, 2.15], [3.73, 8.35, 1.63]], "W": [[10.09, 2.62, 0.58], [1.21, 5.88, 10.37], [5.69, 1.03, 0.86], [2.94, 9.24, 4.94], [0.78, 0.45, 3.16], [5.05, 4.42, 9.49]]}}, "density": {"method": "The volume that VASP's r²SCAN+rVV10 gave after the learned potential's quench.", "known_error": "It was 4% from the measured density (root mean square) in 45 oxide glasses and dense films.", "g_per_cm3": 6.16}, "thermal_conductivity": {"method": "Calculated by the harmonic theory of Allen and Feldman, in r²SCAN+rVV10 without spin, by our plane-wave PAW DFT code. That relaxed the cell's atoms again at its volume, to 0.003 eV/Å, and found its force constants by perturbation theory, at 500 eV and Γ. They were interpolated to 4×4×4 wavevectors, with the long-ranged forces of the Born charges. A mode's diffusivity sums its couplings to the others by the heat flux, and we gave that sum's delta function a Gaussian's standard deviation of 1 meV, which is four spacings of the lower half of the modes. The modes have Bose–Einstein statistics, and the structure is frozen at every temperature. Anharmonicity, the long free paths of sound waves, any electrons' heat and a film's interfaces are left out.", "known_error": "It usually reads low, and it failed its check on films. For about 55 bulk oxide glasses at room temperature, it gave a median 0.8 of the measured value, and 0.65 to 1.1 for eight in ten. About a quarter of those were measured as diffusivities, which we multiplied by our own heat capacities. For 19 oxide and nitride films the median was 0.8 too, but that range was 0.5 to 1.6, and it predicted the changes between one laboratory's films no better than assuming none. In–Zn and In–Ga–Zn oxides read 0.45 to 0.75, and no oxide of Hf or Zr could be checked. Other temperatures are nearly unchecked, and the cold values can be much lower still, as Si₃N₄'s was at 100 K.", "at_300_k_w_per_m_k": 0.633, "along_x_y_and_z_at_300_k_w_per_m_k": [0.652, 0.64, 0.605], "by_temperature_w_per_m_k": {"100 K": 0.366, "150 K": 0.475, "200 K": 0.547, "250 K": 0.597, "300 K": 0.633, "400 K": 0.677, "500 K": 0.702, "600 K": 0.718}}, "dielectric_response": {"method": "Perturbation theory in r²SCAN+rVV10 by our DFT code, on a shifted 2×2×2 mesh, with the ions' part from the harmonic modes at Γ. One soft mode can dominate that part in a cell.", "known_error": "These weren't themselves checked against measurements. In 356 oxide cells both constants were a median 2% above those of a method in VASP, whose static constant erred by about 25% against measured oxides. That one was 1.6 to 1.8 times too high for five of nine films with much La or Zr, and only 0.4 to 0.6 of the four highest measured constants, those of Nb₂O₅, SrTa₂O₆, LaLuO₃ and a bismuth borate.", "electronic_dielectric_constant": 3.89, "static_dielectric_constant": 12.3, "mean_born_charges_e": {"In": 3.4, "O": -1.98, "Si": 3.47, "Sn": 4.0, "W": 5.09}}, "run_times": ["r²SCAN+rVV10 relaxation, perturbation theory with a field and Allen–Feldman sums in our DFT code (104 atoms): 701 s on 16 vCPUs (AMD EPYC)."]}